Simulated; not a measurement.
{"series": "Crystals of M(dmamp)2(NtBu)2 (dmamp is CN(C)CC(C)(C)[O-]; NtBu is CC(C)(C)[N-2])", "what_changes": "the metal M, or the crystal's form", "about": "These values are gathered from the members' own records, and the series may have further members that aren't given here. A pair of members is compared in the methods that have both. The methods disagree on it if two put it in opposite orders, each by more than any stated margin, and it's otherwise too close to tell if one is within that margin. Signs are counted likewise. A percentage is null where the mean size is within the margin. Agreement between methods doesn't show that they're right.", "quantities": [{"quantity": "the static energy of sublimation, in kJ/mol", "methods_and_checks": ["Plane-wave PAW DFT in VASP 6.6.1, at 520 eV, without spin–orbit coupling. rev-vdW-DF2 relaxed the crystal, with its cell and in its starting symmetry unless a mode at Γ proved clearly unstable, and the free molecule. r²SCAN-D4, r²SCAN+rVV10 and, in all but the dearest crystals, PBE0-D4 are single points on those structures. The compound is taken to stay this crystal and to evaporate whole: melting, other crystal forms, the loss of a ligand and decomposition weren't calculated, so a value doesn't show that it can be sublimed. In a check against measurements, rev-vdW-DF2 met our marks for enthalpies and temperatures, but missed our mark for changes between like compounds. They're mostly halides, carbonyls, cyclopentadienyls and β-diketonates, with no amide or alkoxide. Some vibrations, single points and gases' shapes were redone after its first scores. On 69 measured crystals the enthalpy's mean error was 13% in rev-vdW-DF2, 13% in r²SCAN-D4, 19% in r²SCAN+rVV10 and 11% in PBE0-D4, with biases of +8%, +3%, +17% and +3%. Part of that is the measurements', as two of one compound differ by 13% on average, in the 39 that have several. In rev-vdW-DF2 the change between 92 like pairs was off by 14 kJ/mol (81% of its mean size), with the right sign in 40 of the 53 changes of 10 kJ/mol or more. On 29, the kelvins at which a measured pressure is reached were off by 8%, 12%, 8% and 12%, in that order of methods, and the pressures by a mean 1.0, 1.6, 1.0 and 1.7 powers of ten. For the 16 metal-organics, hypothetical packings included, log10 of the calculated pressure over the measured one averaged +1.2, +1.9, +0.1 and +2.4, and 9 M(acac)3's entropies of sublimation were 12 to 20% too high, which r²SCAN+rVV10's high enthalpies offset. Hypothetical packings were off by 24% in 25 enthalpies and 15% in 6 temperatures, in rev-vdW-DF2. The worst temperature, ZrBr4's, was off by -44%."], "members": [{"member": "Mo(dmamp)2(NtBu)2 in P-1, hypothetical, packed as its analogue in COD 1565487", "rev-vdW-DF2": 130.3, "r²SCAN-D4": 112.7, "r²SCAN+rVV10": 134.3, "PBE0-D4": 104.7}, {"member": "W(dmamp)2(NtBu)2 in P-1, COD 1565487", "rev-vdW-DF2": 132.0, "r²SCAN-D4": 114.8, "r²SCAN+rVV10": 135.9, "PBE0-D4": 107.4}], "agreement": {"margin": 2.0, "all methods": {"on_each_member's_sign": {"agree": 2, "disagree": 0}, "on_each_pair's_order": {"agree": 0, "disagree": 0, "too_close_to_tell": 1}}, "r²SCAN-D4 against rev-vdW-DF2": {"on_each_member's_sign": {"agree": 2, "disagree": 0}, "on_each_pair's_order": {"agree": 0, "disagree": 0, "too_close_to_tell": 1}, "mean_difference": -17.4, "mean_absolute_difference_as_percent_of_the_mean_size": 13.3, "mean_absolute_difference_in_changes_between_members_as_percent_of_their_mean_size": null}, "r²SCAN+rVV10 against rev-vdW-DF2": {"on_each_member's_sign": {"agree": 2, "disagree": 0}, "on_each_pair's_order": {"agree": 0, "disagree": 0, "too_close_to_tell": 1}, "mean_difference": 3.95, "mean_absolute_difference_as_percent_of_the_mean_size": 3.0, "mean_absolute_difference_in_changes_between_members_as_percent_of_their_mean_size": null}, "PBE0-D4 against rev-vdW-DF2": {"on_each_member's_sign": {"agree": 2, "disagree": 0}, "on_each_pair's_order": {"agree": 0, "disagree": 0, "too_close_to_tell": 1}, "mean_difference": -25.1, "mean_absolute_difference_as_percent_of_the_mean_size": 19.1, "mean_absolute_difference_in_changes_between_members_as_percent_of_their_mean_size": null}}}, {"quantity": "the temperature at which the crystal's vapour pressure is 133 Pa, in K", "methods_and_checks": ["Plane-wave PAW DFT in VASP 6.6.1, at 520 eV, without spin–orbit coupling. rev-vdW-DF2 relaxed the crystal, with its cell and in its starting symmetry unless a mode at Γ proved clearly unstable, and the free molecule. r²SCAN-D4, r²SCAN+rVV10 and, in all but the dearest crystals, PBE0-D4 are single points on those structures. The compound is taken to stay this crystal and to evaporate whole: melting, other crystal forms, the loss of a ligand and decomposition weren't calculated, so a value doesn't show that it can be sublimed. Every method shares rev-vdW-DF2's harmonic vibrations. The crystal has no thermal expansion or disorder, which overstates the entropy of sublimation and the pressure. The gas is ideal, with one conformer and any mirror image. Above its melting point the real pressure is the liquid's, which is lower. In a check against measurements, rev-vdW-DF2 met our marks for enthalpies and temperatures, but missed our mark for changes between like compounds. They're mostly halides, carbonyls, cyclopentadienyls and β-diketonates, with no amide or alkoxide. Some vibrations, single points and gases' shapes were redone after its first scores. On 69 measured crystals the enthalpy's mean error was 13% in rev-vdW-DF2, 13% in r²SCAN-D4, 19% in r²SCAN+rVV10 and 11% in PBE0-D4, with biases of +8%, +3%, +17% and +3%. Part of that is the measurements', as two of one compound differ by 13% on average, in the 39 that have several. In rev-vdW-DF2 the change between 92 like pairs was off by 14 kJ/mol (81% of its mean size), with the right sign in 40 of the 53 changes of 10 kJ/mol or more. On 29, the kelvins at which a measured pressure is reached were off by 8%, 12%, 8% and 12%, in that order of methods, and the pressures by a mean 1.0, 1.6, 1.0 and 1.7 powers of ten. For the 16 metal-organics, hypothetical packings included, log10 of the calculated pressure over the measured one averaged +1.2, +1.9, +0.1 and +2.4, and 9 M(acac)3's entropies of sublimation were 12 to 20% too high, which r²SCAN+rVV10's high enthalpies offset. Hypothetical packings were off by 24% in 25 enthalpies and 15% in 6 temperatures, in rev-vdW-DF2. The worst temperature, ZrBr4's, was off by -44%."], "members": [{"member": "Mo(dmamp)2(NtBu)2 in P-1, hypothetical, packed as its analogue in COD 1565487", "rev-vdW-DF2": 411.0, "r²SCAN-D4": 354.0, "r²SCAN+rVV10": 424.0, "PBE0-D4": 328.0}, {"member": "W(dmamp)2(NtBu)2 in P-1, COD 1565487", "rev-vdW-DF2": 416.0, "r²SCAN-D4": 360.0, "r²SCAN+rVV10": 430.0, "PBE0-D4": 336.0}], "agreement": {"margin": 5.0, "all methods": {"on_each_member's_sign": {"agree": 2, "disagree": 0}, "on_each_pair's_order": {"agree": 0, "disagree": 0, "too_close_to_tell": 1}}, "r²SCAN-D4 against rev-vdW-DF2": {"on_each_member's_sign": {"agree": 2, "disagree": 0}, "on_each_pair's_order": {"agree": 0, "disagree": 0, "too_close_to_tell": 1}, "mean_difference": -56.5, "mean_absolute_difference_as_percent_of_the_mean_size": 13.7, "mean_absolute_difference_in_changes_between_members_as_percent_of_their_mean_size": null}, "r²SCAN+rVV10 against rev-vdW-DF2": {"on_each_member's_sign": {"agree": 2, "disagree": 0}, "on_each_pair's_order": {"agree": 0, "disagree": 0, "too_close_to_tell": 1}, "mean_difference": 13.5, "mean_absolute_difference_as_percent_of_the_mean_size": 3.3, "mean_absolute_difference_in_changes_between_members_as_percent_of_their_mean_size": null}, "PBE0-D4 against rev-vdW-DF2": {"on_each_member's_sign": {"agree": 2, "disagree": 0}, "on_each_pair's_order": {"agree": 0, "disagree": 0, "too_close_to_tell": 1}, "mean_difference": -81.5, "mean_absolute_difference_as_percent_of_the_mean_size": 19.7, "mean_absolute_difference_in_changes_between_members_as_percent_of_their_mean_size": null}}}]}